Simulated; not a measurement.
{"formula": "CsHgRhF6", "space_group": "P312", "property": "orbital make-up of the electronic states", "method": {"name": "r²SCAN, with Löwdin's projections of the states", "program": "our DFT code", "known_error": "In our tests on 61 crystals, our DFT code and VASP agreed within 0.05 eV on a centre and 1 point on a share nine times in ten, but another choice of orbitals often changes a share by 10 to 60% of itself, and typically moves a centre by 0.1 eV, or by 0.3 for an early metal's d and 0.7 for a metal's p."}, "notes": ["Our DFT code projects the states on free atoms' orbitals, made orthogonal by Löwdin's method, and our own script averages over energy, so counts and shares are approximate.", "A shell's centre is the mean energy of the middle 80% of its filled states, over all its element's atoms, and its marks are the means around their 10% and 90% points. Its count includes its share of the bonds, so a formally empty shell has one too.", "What a shell has below the lowest energy that is counted, as in the 2s bands of N, O and F, is left out, so its count can be short.", "Energies are from the valence-band top, and states are counted down to −12 eV, or −17 for Cs 5p and Hg 5d. A shell may have gaps between its marks, so its centre is a mean and needn't be a level. Weight in a distant band can pull a mark far out, and the centre too.", "The shares of the highest filled and the lowest empty state are means over any states that are degenerate with them. Those within 0.3 eV can differ, since a flatter band nearby can outweigh that state.", "The empty d shell of Cs isn't projected on, so the other atoms' shares take in part of that weight.", "These states are calculated without spin–orbit coupling, which would split Cs 5p and Hg 5d.", "The remaining notes are on the crystal's structure and ground state.", "In our tests on compounds of Rh, Ir, Pd, Pt or Au with oxygen or a halogen, the gap in r²SCAN was typically 30 to 50% narrower than HSE06's, which may itself be too wide.", "With spin–orbit coupling a gap in r²SCAN is usually too narrow, so it needn't be nearer the real one than the gap without."], "caution": "Some of these results are doubtful; see the notes after them.", "structure": {"cell": {"a": 5.84, "c": 6.281}, "sites": [["Cs", "1a", 0, 0, 0], ["Hg", "1d", "1/3", "2/3", 0.5], ["Rh", "1f", "2/3", "1/3", 0.5], ["F", "6l", 0.3909, 0.0448, 0.674]], "relaxed_in": "r²SCAN", "starting_structure": "a calculated one from the Alexandria database"}, "values": {"filled_shells": {"Cs 5p": {"electrons_per_atom": 6.0, "centre_eV": -6.58, "lower_mark_eV": -6.9, "upper_mark_eV": -5.1}, "Hg 5d": {"electrons_per_atom": 9.9, "centre_eV": -5.34, "lower_mark_eV": -6.5, "upper_mark_eV": -2.7}, "Rh 4d": {"electrons_per_atom": 7.0, "centre_eV": -1.75, "lower_mark_eV": -6.0, "upper_mark_eV": 0.0}, "F 2p": {"electrons_per_atom": 5.6, "centre_eV": -4.16, "lower_mark_eV": -6.2, "upper_mark_eV": -2.4}}, "shares_within_0.3_eV_of_the_valence_band_top_percent": {"Rh 4d": 73, "F 2p": 23, "the rest": 3}, "shares_within_0.3_eV_of_the_conduction_band_bottom_percent": {"F 2p": 21, "Rh 4d": 5, "the rest": 73}, "shares_of_the_highest_filled_state_percent": {"Rh 4d": 73, "F 2p": 25, "the rest": 1}, "shares_of_the_lowest_empty_state_percent": {"F 2p": 18, "Rh 4d": 3, "the rest": 78}}, "ground_state": {"method": "r²SCAN", "program": "our DFT code", "energy_above_hull_meV_per_atom": 6, "magnetic_order": "none"}, "notes_on_the_results": {"notes": ["The highest energy at which Cs 5p holds most of the states is −6.62 eV, with no empty range between that and the next filled states.", "The rest of the states lies in shells that aren't named, such as most elements' outer s, or in no orbital, as between the atoms. At the conduction-band bottom it is so large that the named shells are a poor description. Most metals' empty p shells aren't projected on, so their neighbours' counts and shares take in part of that weight."]}, "run_times": {"this_property": ["Our DFT code, r²SCAN single point with density of states (9 atoms, 100 k-points, 1,089-point k-mesh for the density of states): 17 s on 16 vCPUs (Intel Xeon)."]}}